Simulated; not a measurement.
{"formula": "SrLa2O4", "space_group": "Fd-3m", "property": "point defect", "of": {"defect": "interstitial Sr"}, "method": {"name": "r²SCAN supercell at one k-point, searched from several starting structures in PBEsol, relaxed in VASP, given its energies by single points in our DFT code, corrected for its size, and set against HSE06's band edges", "program": "VASP 6.6.1 for the supercells' structures, with our DFT code for their energies, our DFT code for the band edges and the permittivity, and pydefect 0.10.1 for the correction", "known_error": "This sort of defect wasn't checked systematically, but donors' levels deeper than 0.1 eV were 0.4 eV from measured ones on average, and anion vacancies' 0.6 eV; formation energies were 0.5 eV off for Schottky and Frenkel pairs, nearly all in halides, and a like calculation of neutral oxygen vacancies was 0.8 eV off. All those tests but the oxygen vacancies' had VASP's energies for the supercells, and not our DFT code's. The cells weren't relaxed again in our DFT code, which would usually change the energies only slightly."}, "notes": ["Charges from +2 to 0 were calculated, in a supercell of 56 atoms whose images lie 10.3 Å apart. There, at one mean-value k-point, away from Γ, VASP relaxed nine defect structures with PBEsol, and then, with r²SCAN, the best at each charge that the defect held. A relaxation stops, often at its first step in the second functional, once it is predicted to gain under 4 meV more in the first or 8 meV in the second, and that gain is counted. One that runs out of steps may have up to 50 meV left. The size correction (after Kumagai and Oba) uses a static permittivity of 16.8.", "Only its likeliest places were calculated, so a lower one may have been missed. Only the nearest neighbours are listed, so longer bonds may be left out. HSE06 often makes so wide a gap too narrow, by a few tenths of an eV or, in the widest, by over 2 eV, so levels may lie further from one edge or both than is given, and one just inside the true gap may be missed. The edges' error also passes into the formation energies of charged states, and of those with a shallow or localised carrier.", "The remaining notes are on the crystal's structure and ground state.", "The gap in r²SCAN is typically 20 to 30% too narrow, by our tests."], "caution": "Some of these results are doubtful; see the notes after them.", "structure": {"origin_choice": 2, "cell": {"a": 10.321}, "sites": [["Sr", "8a", 0.125, 0.125, 0.125], ["La", "16d", 0.5, 0.5, 0.5], ["O", "32e", 0.264, 0.264, 0.264]], "relaxed_in": "r²SCAN", "starting_structure": "a calculated one from the Materials Project"}, "values": {"host_band_gap_eV": 5.14, "stable_charges": [2, 1], "further_charges_may_be_stable": true, "transition_levels": [{"charges": "+2/+1", "above_valence_band_eV": null, "below_conduction_band_eV": null}], "formation_energy_with_fermi_level_at_valence_band_top_eV": {"+2": -6.54, "+1": null}, "formation_energy_with_fermi_level_in_mid_gap_eV": -1.39, "growth_for_these_energies": {"favours_the_defect": "most", "chemical_potentials_from_elements_at_0_K_eV": {"Sr": 0.0}, "in_equilibrium_with": ["the phases into which the crystal would decompose, in its place", "elemental Sr"]}, "opposite_growth": {"chemical_potentials_from_elements_at_0_K_eV": {"Sr": -4.85}, "in_equilibrium_with": ["the phases into which the crystal would decompose, in its place", "O₂ gas at 1000 K and 1 bar", "solid SrO from the Materials Project"], "adds_to_formation_energy_eV": 4.85}, "unpaired_electrons": {"+2": 0, "+1": 1}}, "ground_state": {"method": "r²SCAN", "program": "our DFT code", "energy_above_hull_meV_per_atom": 72, "magnetic_order": "none"}, "notes_on_the_results": {"notes": ["Aligned by the mean electrostatic potential, HSE06's valence-band top lies 0.67 eV below r²SCAN's, and its conduction-band bottom 0.19 eV above r²SCAN's, whose gap is 4.28 eV with the supercell's settings. Unless it is said below, a deep level stays put while those edges move, so its depth changes by that edge's shift.", "The formation energies and levels are from single points in our DFT code with r²SCAN, at the same k-point, on the structures that VASP relaxed: the perfect cell's and the defect's at charges of +2, +1 and 0, and also as the trapped electron distorts it. The elements' energies are our DFT code's too, as the chemical potentials are. The structures, the spins, the orbitals that decide which states count, the band masses and the relaxation that follows a capture are VASP's. So are r²SCAN's own gap and band edges above.", "It isn't known whether the defect can turn negative.", "At a charge of +2, it has 5 O at 2.39 to 2.69 Å, and one Sr atom has moved 1.8 Å away from it. At a charge of +1 the defect has the localised electron. 27% of its orbital is on one La, with 28% in all on two more La and 6% on one Sr nearby. The first La's 6 bonds to O, of 2.40 to 2.64 Å, lengthen by between 0.00 and 0.08 Å.", "These energies put the crystal 72 meV per atom above its competing phases of other formulas, so it is taken as level with them, which narrows the chemical potentials' range or fixes them.", "The following capture's numbers are only for information, and aren't settled, since the energy of one of its two charges isn't. At a charge of +1 the defect can capture a hole from the valence-band top, which frees 4.40 eV. The atoms then move, by 1.9 amu^½ Å in mass-weighted distance, and give 0.58 eV to phonons, so the emission peaks at 3.82 eV. Of that relaxation, 0.37 eV is the correction for the cell's size, mostly for the ions' polarisation beyond it. The motion and its forces are only those within the cell. By the forces that set off that motion, the phonons' mean energy is 48 meV, and so the Huang–Rhys factor is 12. That makes the band 0.39 eV wide at half its height in the cold, and 0.46 eV at 300 K. The two states' parabolas cross 6.3 eV up, which is the classical barrier to capture without light. Any error in HSE06's gap passes into these energies.", "Much of the conduction-band bottom lies on La, whose 4f levels r²SCAN misplaces, so the defect's levels are less sure than usual.", "These further numbers aren't settled. By r²SCAN's own states, at +2, +1 and 0, without the trapped one, (+1/0) lies 0.69 eV inside the conduction band.", "At a charge of +1 the electron settles on La, whose empty 4f levels r²SCAN puts too low, so that charge's energy and levels aren't settled. Whether a charge more negative than +1 is stable isn't known, since that turns on an energy that this method can't give.", "These numbers aren't settled, and are only for information. With the Fermi level at the valence-band top, the formation energy came out at −2.14 eV at a charge of +1 and 2.98 eV or less at 0. A bound isn't a run's energy, but that of the next charge with a weakly bound carrier added. A localised carrier's energy is from an orbital of the distorted cell without it, and moves with its band edge from r²SCAN to HSE06. Counted from the valence-band top, the runs put the level (+2/+1) at 4.40 eV.", "O₂ is taken as no richer than at 1000 K and 1 bar, and all else is at 0 K. With the Fermi level less than 3.27 eV above the valence-band top its energy is below zero, so it would form until it had pushed the Fermi level back. No growth is in equilibrium with so unstable a crystal. Its own atoms' chemical potentials are on average 0.07 eV higher than those that are used, and one element's may be many times that, which would shift the formation energies, but not the levels.", "Since r²SCAN puts La's 4f levels too low, the charge of +1 may not be stable at all.", "The remaining notes are on the crystal's structure and ground state.", "Another structure of this formula, one from the Materials Project in space group Pnma, lies 30 meV per atom below the crystal."]}, "run_times": {"this_property": ["Our DFT code, r²SCAN single point (14 atoms, 4×4×4 k-mesh): 8 s on 4 vCPUs (AMD EPYC).", "Our DFT code, HSE06 single point with band energies (14 atoms, 3×3×3 k-mesh, bands at 2 k-points): 36 s on 16 vCPUs (AMD EPYC).", "Our DFT code, r²SCAN single point with band energies (14 atoms, 4×4×4 k-mesh, bands at 4 k-points): 10 s on 4 vCPUs (AMD EPYC).", "Our DFT code, r²SCAN DFPT Γ-point phonons, permittivity and Born charges with their ground state (14 atoms, 4×4×4 k-mesh, further k-points of its own for the field's response): 31 s on 16 vCPUs (AMD EPYC).", "pydefect, finite-size charge corrections, 16 runs: 2 to 7 s each on 4 vCPUs (AMD EPYC), summing to 56 s.", "Our DFT code, r²SCAN single point, 5 runs (1 k-point): from 23 s (57 atoms, charged cell) to 45 s (57 atoms, spin-polarised, charged cell) on 4 vCPUs (Intel Xeon), summing to 2.5 min.", "Our DFT code, r²SCAN single point with band energies (14 atoms, 4×4×4 k-mesh, bands at 14 k-points): 11 s on 4 vCPUs (Intel Xeon).", "Its runs, timed or not, include those on the perfect crystal, and any on an element, but not those behind its hull of competing phases."]}}